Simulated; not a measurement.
{"formula": "MnIn2SbO8", "space_group": "Cmmm", "property": "magnetocrystalline anisotropy and orbital moments", "method": {"name": "r²SCAN with spin–orbit coupling, by second variation with a local stand-in for r²SCAN's exchange–correlation kernel in the spins' response", "program": "dft", "known_error": "On 20 ferromagnetic metals in our tests, given their measured structures and orders, it had the measured easy direction for 15 and the anisotropy constant within a factor of two for 10, but another order can reverse its sign."}, "notes": ["These values belong to the calculated collinear order, which may well not be the real one, and another order would have others.", "The finest k-mesh has 2,048 points, with 87 empty bands and a smearing of 0.1 eV.", "An element's sites are numbered as they come in the structure.", "The remaining notes are on the crystal's structure and ground state.", "r²SCAN+U can choose the wrong magnetic order, or give one to a crystal that really has none."], "caution": "The crystal's structure or ground state is in some doubt; see the notes after the results.", "values": {"anisotropy_constant_MJ_per_m3": null}, "structure": {"cell": {"a": 6.641, "b": 6.814, "c": 6.255}, "sites": [["Mn", "2a", 0, 0, 0], ["In", "4l", 0, 0.5, 0.2475], ["Sb", "2d", 0, 0, 0.5], ["O", "4g", 0.2786, 0, 0], ["O", "4h", 0.2922, 0, 0.5], ["O", "8n", 0, 0.1806, 0.2412]], "relaxed_in": "r²SCAN+U (U = 1.7 eV on Mn)", "starting_structure": "a calculated one from the Alexandria database"}, "ground_state": {"method": "r²SCAN+U", "program": "dft", "energy_above_hull_meV_per_atom": 147, "magnetic_order": "ferromagnetic", "kind_of_order_is_decided_in_this_method": false}, "notes_on_the_results": {"notes": ["None of the figures below is given as a value, since it is an oxide or a halide that comes out as a metal, which is often false and then spoils the anisotropy.", "Spin–orbit coupling is added to the collinear state by second variation. In r²SCAN the spin moments within atomic spheres are Mn 2.35, O1 −0.26, O3 −0.04 μB. This calculation leaves out the U, so its moments and gap differ from the ground state's. The net spin moment gives μ₀M = 0.17 T.", "The easiest direction comes out as a. Spins along b cost 0.0106 meV per magnetic atom more, and along c, the hardest, 0.1126. The barrier between the first two is K = 0.0120 MJ/m³, to within about 0.0053 from the k-points and their smearing.", "Orbital moments within atomic spheres, in second variation, with the spins along a and then along b, and positive where parallel to the atom's spin: Mn −0.025 and −0.018; O1 0.006 and −0.001 μB.", "The remaining notes are on the crystal's structure and ground state.", "The magnetic order is undecided, since the lowest states are too close to rank with confidence.", "The crystal comes out as a metal with its U, which suits insulators: a U favours moments, and an order of charges or orbitals that would open a gap can be missed."]}, "run_times": {"this_property": ["r²SCAN single point with force-theorem magnetic anisotropy, 2 runs (12 atoms, 256 k-points, spin-polarised): 31 s and 86 s (2,048-point k-mesh for the non-self-consistent bands) on 16 vCPUs (AMD EPYC).", "pymatgen, Ewald sums of magnetic dipoles: 1 s on 4 vCPUs (AMD EPYC).", "Together these used 31 vCPU-minutes."]}}